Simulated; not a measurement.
{"formula": "Ba3Sr2Ga2", "space_group": "C2/m", "property": "magnetic ground state among collinear orders", "method": {"name": "r²SCAN", "program": "dft", "known_error": "On metals with no moment on V to Ni or in an f shell in our tests, it told rightly whether a magnet has a net moment or is an antiferromagnet in 4 of 7, gave moments to 7 of 18 that have no magnetic order, and made weak magnets' moments several times too large. Its competing phases and elements may have used any of our builds. Put on one zero, their energies agreed within 0.13 meV per atom in nine of ten, but about one magnetic run in fifty ended in another state."}, "notes": ["The moments are spins alone, and a site's is that within a sphere whose radius is about 0.4 of its atom's shortest bond.", "A label such as Ba1 counts that element's sites, in the structure's order."], "caution": "Some of these results are doubtful; see the notes after them.", "structure": {"cell": {"a": 15.29, "b": 4.389, "c": 10.129, "beta": 112.88}, "sites": [["Ba", "2a", 0, 0, 0], ["Ba", "4i", 0.1218, 0, 0.4312], ["Sr", "4i", 0.3281, 0, 0.172], ["Ga", "4i", 0.3194, 0, 0.7893]], "relaxed_in": "r²SCAN", "starting_structure": "a calculated one from the Alexandria database"}, "values": {"magnetic_order": "antiferromagnetic", "kind_of_order_is_decided_in_this_method": true, "net_moment_μB_per_formula_unit": 0.0, "site_moments_μB": {"Ba1": [0.06, -0.06], "Ga": [0.17, -0.17]}, "list_of_orders": [{"order": "the ground state's order (spins opposed in all of the Ga–Ga pairs at 4.46 Å)", "energy_meV_per_magnetic_atom": -2.3}, {"order": "parallel spins (no moment on Ga)", "energy_meV_per_magnetic_atom": 0}, {"order": "no moments", "energy_meV_per_magnetic_atom": 59}]}, "ground_state": {"method": "r²SCAN", "program": "dft", "energy_above_hull_meV_per_atom": 53}, "notes_on_the_results": {"notes": ["By their coarse meshes of k-points, the list's energies can be several meV off.", "Spins are opposed in all of the Ga–Ga pairs at 4.39 Å and in all at 5.51 Å. DFT often gives a metal weak moments that the real one lacks, so this one's may not be real.", "This is the lowest state found from seven collinear starts. The list's distances and energies, per Ga, are from rougher runs with fewer k-points, on the structure relaxed from parallel spins. With the two compared states relaxed and with the full k-points, this state lies 5.2 meV per Ga below parallel spins. The list leaves out further states, from +19.6 up.", "In its magnetic order, a distortion strains the crystal by up to 0.4% and shifts atoms by up to 0.02 Å, which is averaged out in the structure that is given."]}}